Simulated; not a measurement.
{"formula": "Y6Pd13Ga4", "space_group": "Im-3m", "property": "optical response and colour of a metal", "method": {"name": "r²SCAN", "program": "dft", "known_error": "In our tests on 21 metals, its reflectance near 633 nm missed the measured one by 4 percentage points in the median, but by 19 to 28 in copper, TiN and AuAl₂, and in an earlier test by 38 in VN."}, "notes": ["The spectrum is that of independent particles, without local fields or spin–orbit coupling. The free electrons' damping isn't calculated, but taken as 0.1 eV. The transitions between bands are smeared by 0.1 eV, and their lifetimes, which would smooth peaks and dips, are left out.", "A reflectance is a flat surface's at normal incidence, and the colour is that of its mirror reflection in daylight. They and ε are means over polarisations. The film is free-standing and has that mean ε, and the sunlight is AM1.5G. The sphere is far smaller than the wavelength, and a value for a range is a mean over photon energy. The dip is the lowest clear local minimum from 390 to 750 nm, and its place is only rough.", "The lowest plasmon is taken as the first energy at which ε₁ rises through zero with an ε₂ under 2, or under 5 if that zero is sharp. The strongest peak of energy loss can lie far higher. Over 8 eV ε₁ often grazes zero, so the plasmon can be many eV wide, and another zero could have counted. Its energy hasn't been tested against measurement."], "values": {"unscreened_plasma_energy_of_free_electrons_eV": 2.88, "lowest_plasmon_eV": 11.76, "interband_onset_eV": null, "reflectance_percent": {"450 nm": 50, "550 nm": 48, "633 nm": 52, "650 nm": 54}, "permittivity_at_633_nm": {"ε1": -2.8, "ε2": 14}, "dip_in_reflectance": {"wavelength_nm": 510, "reflectance_percent": 42}, "interband_ε2": {"0.5 eV": 69, "0.75 eV": 62, "1 eV": 58, "1.25 eV": 24, "1.5 eV": 19, "2 eV": 14, "3 eV": 13, "5 eV": 6.0}, "plasmonic_quality_−ε1/ε2_at_633_nm": 0.2, "colour_CIELAB": {"L*": 75, "a*": 6, "b*": -1, "C*": 6}, "sunlight_absorbed_by_an_opaque_piece_percent": 41, "daylight_through_a_10_nm_film_percent": 33, "absorption_of_a_small_sphere_in_water_um2_per_um3": {"400 to 700 nm": 18, "700 to 1350 nm": 5.8}, "mean_interband_ε2_from_800_to_2500_nm": 45}, "structure": {"cell": {"a": 9.476}, "sites": [["Y", "12e", 0.301, 0, 0], ["Pd", "2a", 0, 0, 0], ["Pd", "24h", 0, 0.3259, 0.3259], ["Ga", "8c", 0.25, 0.25, 0.25]], "relaxed_in": "r²SCAN", "starting_structure": "a guess, made by putting other elements into another crystal's structure, and relaxing or resizing it with learned potentials"}, "ground_state": {"method": "r²SCAN", "program": "dft", "energy_above_hull_meV_per_atom": 12, "magnetic_order": "none"}, "notes_on_the_results": {"notes": ["The mean ε₁ first rises through zero at 0.67 eV, but with an ε₂ of 66 that is too damped to count as a plasmon. The lowest zero that is sharp, or has little loss, is the plasmon at 11.76 eV.", "Up to 8 eV, the mean ε₂ of the transitions between bands has a local peak of 16 at 2.8 eV. It is already over 1 at 0.3 eV, the lowest energy that is looked at, so no onset is given. A clear window, in which it stays under 1 just above the plasmon, is looked for only where the plasmon lies under 5 eV.", "Between 0.5 and 5 eV, a small sphere of it in water absorbs with its most prominent peak at 2.32 eV, where its cross-section for each volume is 20 μm² per μm³ and ε is −0.29 + 12i. By 5 eV that cross-section has risen further, to 78. The sphere's plasmon needs ε₁ near −3.5 and a small ε₂."]}, "run_times": {"this_property": ["r²SCAN single point with independent-particle optics (23 atoms, 6×6×6 k-mesh, 396 bands, k·p interpolation between the k-points): 6.5 min on 4 vCPUs (Intel Xeon)."]}}